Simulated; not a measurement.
{"formula": "AlAsS4", "space_group": "I-4", "property": "refractive index and optical absorption", "method": {"name": "r²SCAN+rVV10 by independent particles, moved to HSE06's gap, without excitons, local fields, phonons or spin–orbit coupling", "program": "dft", "known_error": "In our tests on 54 crystals with direct gaps over 1.2 eV, it missed the refractive index measured below the gap by 3% on average, while Abbe numbers were about a quarter too high, and absorption near the edge was often only half the measured."}, "notes": ["The onsets share the error of HSE06's gap. In our tests on 150 semiconductors to which it gave 1 to 4 eV, HSE06 missed the measured gap by 0.3 eV on average, and was up to about 1 eV too narrow in ionic ones.", "Coordinates of k are in the reciprocal axes of the conventional cell.", "The remaining notes are on the crystal's structure and ground state.", "The gap in r²SCAN+rVV10 is typically 20 to 30% too narrow, by our tests."], "structure": {"cell": {"a": 5.581, "c": 8.996}, "sites": [["Al", "2a", 0, 0, 0], ["As", "2c", 0, 0.5, 0.25], ["S", "8g", 0.235, 0.2663, 0.1214]], "relaxed_in": "r²SCAN+rVV10", "starting_structure": "a calculated one from the Alexandria database"}, "values": {"refractive_index_at_long_wavelengths": 2.33, "electronic_permittivity": 5.43, "refractive_index_at_589_nm": 2.45, "refractive_index_at_589_nm_by_polarisation": {"across c": 2.47, "along c": 2.41}, "birefringence_at_long_wavelengths": 0.056, "birefringence_at_589_nm": 0.055, "abbe_number": 14, "onset_of_direct_absorption_at_1_per_μm_eV": 3.27, "onset_above_band_gap_eV": 0.6, "onset_of_direct_absorption_at_10_per_μm_eV": 3.49, "direct_absorption_at_589_nm_per_μm": 0, "efficiency_of_an_ideal_solar_cell_0.5_μm_thick_by_direct_absorption_percent": 2.2}, "ground_state": {"method": "r²SCAN+rVV10", "program": "dft", "energy_above_hull_meV_per_atom": 80, "magnetic_order": "none"}, "notes_on_the_results": {"notes": ["Every transition is moved up by 0.82 eV, which makes the least direct gap 3.01 eV, as in HSE06. The band gap in HSE06 is 2.67 eV, and without phonons nothing is absorbed between the two.", "The transition across r²SCAN+rVV10's least direct gap, at the zone-boundary point k = (0, 0, 1), is weak: its Kane energy 2|p|²/m is 0.04 eV, as a mean over polarisations (0.05 across c and 0.00 along c). That is summed over the 2 transitions within about 0.03 eV of the lowest. The first transition at that point whose mean Kane energy is 1 eV or more lies 1.87 eV higher.", "The polarisations' onsets lie close together: their spread, from where one reaches 1 per μm to where all do, is 0.01 eV.", "Up to 10 eV, the mean ε₂, smoothed by 0.1 eV, has peaks of 4.2 at 4.2 eV, 8.9 at 5.9 eV, 9.3 at 7.6 eV and 6.5 at 9.6 eV.", "Sunlight (AM1.5G) offers 4.3 mA/cm² above the band gap of 2.67 eV, of which a film 500 nm thick on a mirror, with no reflection at its front, absorbs 1.0 by direct transitions. With only the radiative loss of a perfect absorber with that gap, a film's efficiency would be 2.2%. With so indirect a gap a real film also absorbs with a phonon's help, as silicon does, and could be far more efficient."]}, "run_times": {"this_property": ["HSE06 single point with band energies (6 atoms, 4×4×4 k-mesh, bands at 1 k-point): 10 s on 16 vCPUs (Intel Xeon).", "r²SCAN+rVV10 single point with independent-particle optics (6 atoms, 5×5×5 k-mesh, 48 bands, k·p interpolation between the k-points): 17 s on 4 vCPUs (Intel Xeon).", "r²SCAN+rVV10 single point with independent-particle optics (6 atoms, 5×5×5 k-mesh, 1 k-point for the optics, 11 empty bands): 20 s on 4 vCPUs (Intel Xeon).", "Together these used 5.1 vCPU-minutes."]}}